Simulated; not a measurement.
{"formula": "ThRh2B2C", "space_group": "I4/mmm", "property": "optical response and colour of a metal", "method": {"name": "r²SCAN", "program": "dft", "known_error": "In our tests on 21 metals, its reflectance near 633 nm missed the measured one by 4 percentage points in the median, but by 19 to 28 in copper, TiN and AuAl₂, and in an earlier test by 38 in VN."}, "notes": ["The spectrum is that of independent particles, without local fields or spin–orbit coupling. The free electrons' damping isn't calculated, but taken as 0.1 eV. The transitions between bands are smeared by 0.1 eV, and their lifetimes, which would smooth peaks and dips, are left out.", "A reflectance is a flat surface's at normal incidence, and the colour is that of its mirror reflection in daylight. They and ε are means over polarisations. The film is free-standing and has that mean ε, and the sunlight is AM1.5G. The sphere is far smaller than the wavelength, and a value for a range is a mean over photon energy.", "The lowest plasmon is taken as the first energy at which ε₁ rises through zero with an ε₂ under 2, or under 5 if that zero is sharp. The strongest peak of energy loss can lie far higher. Over 8 eV ε₁ often grazes zero, so the plasmon can be many eV wide, and another zero could have counted. Its energy hasn't been tested against measurement."], "structure": {"cell": {"a": 3.867, "c": 10.208}, "sites": [["Th", "2a", 0, 0, 0], ["Rh", "4d", 0, 0.5, 0.25], ["B", "4e", 0, 0, 0.3515], ["C", "2b", 0, 0, 0.5]], "relaxed_in": "r²SCAN", "starting_structure": "a calculated one from the Open Quantum Materials Database"}, "values": {"unscreened_plasma_energy_of_free_electrons_eV": 4.38, "least_unscreened_plasma_energy_over_polarisations_eV": 4.16, "polarisation_of_plasmon_and_onset": "along c", "lowest_plasmon_eV": 15.06, "interband_onset_eV": null, "reflectance_percent": {"450 nm": 52, "550 nm": 50, "633 nm": 51, "650 nm": 52}, "permittivity_at_633_nm": {"ε1": 7.1, "ε2": 22}, "interband_ε2": {"0.5 eV": 5.4, "0.75 eV": 8.4, "1 eV": 13, "1.25 eV": 18, "1.5 eV": 21, "2 eV": 21, "3 eV": 12, "5 eV": 7.0}, "colour_CIELAB": {"L*": 76, "a*": 0, "b*": -1, "C*": 1}, "sunlight_absorbed_by_an_opaque_piece_percent": 49, "daylight_through_a_10_nm_film_percent": 20, "width_of_hyperbolic_range_eV": 0.0, "absorption_of_a_small_sphere_in_water_um2_per_um3": {"400 to 700 nm": 13, "700 to 1350 nm": 4.5}, "mean_interband_ε2_from_800_to_2500_nm": 14}, "ground_state": {"method": "r²SCAN", "program": "dft", "energy_above_hull_meV_per_atom": 0, "magnetic_order": "none"}, "notes_on_the_results": {"notes": ["The free electrons' plasma energy is 4.38 eV (4.2 across c and 4.8 along c). The plasmon is given for light polarised along c, where the crystal conducts best. That polarisation's ε₁ first rises through zero at 0.78 eV, but with an ε₂ of 14 that is too damped to count as a plasmon. The lowest zero that is sharp, or has little loss, is the plasmon at 15.06 eV.", "Up to 8 eV, the mean ε₂ of the transitions between bands has local peaks of 23 at 1.8 eV and 8.9 at 6.3 eV. For light polarised along c, the ε₂ of the transitions between bands is already over 1 at 0.3 eV, the lowest energy that is looked at, so no onset is given. A clear window, in which it stays under 1 just above the plasmon, is looked for only where the plasmon lies under 5 eV.", "At 633 nm, depending on the polarisation, it reflects 50% across c and 55% along c, a contrast of 5 points.", "Between 0.5 and 5 eV, a small sphere of it in water absorbs with its most prominent peak at 0.80 eV, where its cross-section for each volume is 6.6 μm² per μm³ and ε is −2.4 + 12i for the polarisation that absorbs most. By 5 eV that cross-section has risen further, to 53. The sphere's plasmon needs ε₁ near −3.5 and a small ε₂.", "From 2.47 eV to 5.27 eV, ε₁ is negative for one polarisation and positive for another, and that is the widest of several such stretches. But to count as hyperbolic it has to be larger in size than ε₂ in both, and no such range is 0.05 eV wide. Within that stretch it comes nearest at 3.16 eV, where ε is 4.6 + 12i across c and −6.1 + 12i along c."]}, "run_times": {"this_property": ["r²SCAN single point with independent-particle optics (6 atoms, 864 k-points, 47 empty bands): 4.6 min on 4 vCPUs (AMD EPYC)."]}}